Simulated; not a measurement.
{"formula": "MoSeS", "space_group": "R3m", "property": "point defect", "of": {"defect": "Re on Mo's site"}, "method": {"name": "HSE06 supercell at one k-point, with the atoms held where r²SCAN+rVV10 left them after a search in PBEsol, and corrected for its size", "program": "VASP 6.6.1, with our DFT code for the band gap and the permittivities, our DFT code for the step to the valence-band top, and pydefect 0.10.1 for the correction", "known_error": "Twenty donors' levels were 0.13 eV from measured ones on average, but the eight deeper than 0.1 eV were 0.3 off and the worst 1.2. Any check of this hybrid's levels against measurement, here or in the notes, used r²SCAN's step from the supercell's highest filled level to the valence-band top. None was repeated with the hybrid's own step, which is used here. That step is calculated in our DFT code, and is taken to be the same in VASP."}, "notes": ["Charges from +3 to −1 were calculated, in a supercell of 48 atoms whose images lie 9.8 Å apart. There, at one mean-value k-point, away from Γ, VASP relaxed 15 defect structures with PBEsol, and then, with r²SCAN+rVV10, the best at each charge that the defect held. A relaxation stops, often at its first step in the second functional, once it is predicted to gain under 4 meV more in the first or 8 meV in the second, and that gain is counted. One that runs out of steps may have up to 50 meV left. The size correction (after Kumagai and Oba) uses a static permittivity of 6.6 to 16.0 by axis.", "Where Re has a partly filled d or f shell, its levels are less sure, since its structures and spins are r²SCAN's, and a hybrid too can misplace such a shell.", "Only the nearest neighbours are listed, so longer bonds may be left out."], "caution": "Some of these results are doubtful; see the notes after them.", "structure": {"cell": {"a": 3.24, "c": 19.014}, "sites": [["Mo", "3a", 0, 0, 0], ["Se", "3a", 0, 0, 0.4223], ["S", "3a", 0, 0, 0.2534]], "relaxed_in": "r²SCAN+rVV10", "starting_structure": "a calculated one from the Open Quantum Materials Database"}, "values": {"host_band_gap_eV": 1.37, "stable_charges": [1, 0], "further_charges_may_be_stable": true, "transition_levels": [{"charges": "+1/0", "above_valence_band_eV": null, "below_conduction_band_eV": null}]}, "ground_state": {"method": "r²SCAN+rVV10", "program": "our DFT code", "energy_above_hull_meV_per_atom": 7, "magnetic_order": "none"}, "notes_on_the_results": {"notes": ["VASP then ran HSE06 on three of the defect's structures and on the perfect cell, with the atoms held. Those are the states that were stable in r²SCAN or might become so, and the hybrid hasn't tested any other charge. The valence-band top is the perfect cell's highest level, moved by HSE06's own step from its k-point to the true top, and the gap of 1.4 eV is HSE06's by our DFT code. The step from the perfect cell's highest filled level to the valence-band top is 0.53 eV, by two HSE06 runs in our DFT code on r²SCAN+rVV10's structures: the perfect supercell at its one k-point, and the crystal's own cell on a k-mesh. Having only one k-point shifts that level, usually downwards through the exact exchange, and counting the step from it cancels that error.", "A carrier is widely spread in the hybrid. In so small a cell its exchange with itself and the size correction then make its level too deep, so that isn't settled.", "A charge of −1 isn't counted, since its last carriers are probably the band's own, which only so small a cell holds near the defect.", "As the Fermi level rises through the gap, the defect's charge seems to go from +1 to 0, then −1. (+1/0) isn't settled, and came out 1.08 eV above the valence-band top and 0.29 eV below the conduction-band bottom. (0/−1) isn't settled, and came out 1.28 eV above the valence-band top and 0.08 eV below the conduction-band bottom.", "Counting from the valence-band top, the study from r²SCAN+rVV10's energies, in the same gap, has (+1/0) at 1.18 eV.", "At a charge of +1, it has 3 S at 2.39 Å and 3 Se at 2.51 Å, where Mo had 3 S at 2.41 Å and 3 Se at 2.52 Å. At a charge of 0, with one unpaired electron and 33% of the atoms' spin on one Re, it has 3 S at 2.39 Å and 3 Se at 2.52 Å, where Mo had 3 S at 2.41 Å and 3 Se at 2.52 Å. At a charge of −1, it has 3 S at 2.36 to 2.41 Å and 3 Se at 2.49 to 2.55 Å, where Mo had 3 S at 2.41 Å and 3 Se at 2.52 Å.", "At a charge of 0 and −1 a carrier has a wide orbital, which in so small a cell gains up to 0.14 eV too much by exchange with itself, so it may be bound that much less.", "The remaining notes are on the crystal's structure and ground state.", "At its size, the gap in r²SCAN+rVV10 is typically 20 to 40% too narrow, by our tests, and can be under half the real one."]}, "run_times": {"this_property": ["Our DFT code, r²SCAN single point, 2 runs (3 atoms): 4 s (196 k-points) and 4 s (722 k-points) on 4 vCPUs (AMD EPYC).", "Our DFT code, r²SCAN single point with band energies, 3 runs (3 atoms): from 3 s (196 k-points, bands at 37 k-points) to 7 s (432 k-points, bands at 4 k-points) on 4 vCPUs (AMD EPYC), summing to 15 s.", "Our DFT code, HSE06 single point with band energies (3 atoms, 432 k-points, bands at 3 k-points): 31 s on 16 vCPUs (AMD EPYC).", "Our DFT code, r²SCAN DFPT Γ-point phonons, permittivity and Born charges with their ground state (3 atoms, 338 k-points, further k-points of its own for the field's response): 37 s on 4 vCPUs (AMD EPYC).", "pydefect, finite-size charge corrections, 17 runs: 2 to 4 s each on 4 vCPUs, summing to 40 s.", "Our DFT code, HSE06 single point of the perfect supercell for the step to the valence-band top (48 atoms, 1 k-point): 29 s on 16 vCPUs (Intel Xeon).", "Our DFT code, HSE06 single point with band edges for the step to the valence-band top (3 atoms, 324 k-points): 22 s on 16 vCPUs (Intel Xeon).", "Its runs, timed or not, include those on the perfect crystal, and the semilocal search for the defect's structures."]}}